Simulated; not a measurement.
{"formula": "HfZrSi2", "space_group": "Amm2", "property": "relaxed structure and formation energy", "method": {"name": "r²SCAN", "program": "dft", "known_error": "On alloys and other crystals with few anions or none in our tests, it missed measured formation enthalpies by 0.05 eV per atom and volumes by 1.5% on average. Its competing phases and elements may have used one too. Put on one zero, their energies agreed within 0.13 meV per atom in nine of ten, but about one magnetic run in fifty ended in another state."}, "notes": ["A learned potential took the relaxation's first steps, and DFT finished it. No distortion of lower symmetry was looked for, except any that an order of spins or orbitals brings, so the crystal may be unstable against one.", "The values with spin–orbit coupling rest on a further run, with no atom moved. All the others leave it out.", "The hull is built from a list of measured and predicted phases of these elements, in the same method. Most of those were relaxed by a learned potential and then loosely by DFT, which in a few left the potential's cell as it was.", "In our tests the cohesive energies of 22 transition metals missed by 0.4 eV per atom on average, and a compound carries its elements' errors in proportion.", "The states at the Fermi level are averaged over about 0.1 eV.", "A label such as Si1 counts that element's sites, in the structure's order.", "The formation energy is relative to hcp Hf, ω-Zr (lower in r²SCAN than its usual form) and diamond Si."], "values": {"formation_energy_eV_per_atom": -0.916, "energy_above_hull_meV_per_atom": 3, "cohesive_energy_eV_per_atom": 6.26, "band_gap_eV": 0.0, "states_at_fermi_level_per_eV_per_atom": 0.23, "unenhanced_sommerfeld_coefficient_mJ_per_K2_per_mol_of_atoms": 0.54, "density_g_per_cm3": 7.85, "volume_Å3_per_atom": 17.24, "magnetic_order": "none", "formation_energy_with_spin_orbit_eV_per_atom": -0.917, "band_gap_with_spin_orbit_eV": 0.0, "states_at_fermi_level_with_spin_orbit_per_eV_per_atom": 0.22, "dimensions_of_bonding": 3, "is_polar": true, "nearest_neighbours_Å": {"Si–Si": 2.43, "Hf–Si": 2.72, "Zr–Si": 2.72}, "neighbours": {"Hf": "7 Si (4 at 2.72, 1 at 2.73 and 2 at 2.89 Å) and 6 Zr (4 at 3.35 and 2 at 3.43 Å)", "Zr": "7 Si (1 at 2.72, 4 at 2.73 and 2 at 2.90 Å) and 6 Hf (4 at 3.35 and 2 at 3.43 Å)", "Si1": "2 Si at 2.43 Å (101° apart), 4 Zr at 2.73 Å and 3 Hf (1 at 2.73 and 2 at 2.89 Å)", "Si2": "2 Si at 2.43 Å (101° apart), 3 Zr (1 at 2.72 and 2 at 2.90 Å) and 4 Hf at 2.72 Å"}, "shortest_distances_of_other_pairs_Å": {"Hf–Hf": 3.73, "Zr–Zr": 3.73}, "lowest_mixture_of_other_formulas": [{"formula": "HfSi", "space_group": "Pnma", "share_of_atoms": 0.5, "formation_energy_eV_per_atom": -0.857, "structure_is_from": "the Materials Project"}, {"formula": "ZrSi", "space_group": "Cmcm", "share_of_atoms": 0.5, "formation_energy_eV_per_atom": -0.98, "structure_is_from": "the Materials Project"}], "energy_above_that_mixture_meV_per_atom": 3}, "structure": {"cell": {"a": 3.743, "b": 3.732, "c": 9.871}, "sites": [["Hf", "2a", 0, 0, 0], ["Zr", "2b", 0.5, 0, 0.2911], ["Si", "2a", 0, 0, 0.7235], ["Si", "2b", 0.5, 0, 0.5668]], "relaxed_in": "r²SCAN", "before_relaxation": {"source": "a calculated one from the Alexandria database", "space_group": "Amm2", "cell": {"a": 3.747, "b": 3.758, "c": 9.893}, "sites": [["Hf", "2a", 0, 0, 0], ["Zr", "2b", 0.5, 0, 0.2903], ["Si", "2a", 0, 0, 0.7238], ["Si", "2b", 0.5, 0, 0.5658]]}}, "notes_on_the_results": {"notes": ["Another structure of this formula, one from Alexandria in space group Pmc2_1, lies 1 meV per atom below the crystal, which counts as a tie, and has nearly the same volume.", "No lower state came from starting with parallel spins.", "Its electrons could fill whole bands, but these overlap the next by at least 1.17 eV."]}, "run_times": {"relaxation_and_ground_state": ["The learned potential PET-MAD, first guess at the structure, which DFT may not use (4 atoms): 9 s on 4 vCPUs (Intel Xeon).", "r²SCAN single point, 4 runs (4 atoms): from 8 s (144 k-points, spin-polarised) to 15 s (480 k-points, spin-polarised, light settings) on 4 vCPUs (AMD EPYC), summing to 45 s.", "r²SCAN relaxation (4 atoms, 576 k-points, 6 steps): 16 s on 4 vCPUs (AMD EPYC).", "r²SCAN relaxation (4 atoms, 3,240 k-points, 6 steps): 21 s on 16 vCPUs (AMD EPYC).", "r²SCAN single point with band energies (4 atoms, 672 k-points, bands at 506 k-points): 24 s on 4 vCPUs (AMD EPYC).", "r²SCAN single point with density of states (4 atoms, 1,944 k-points): 24 s on 4 vCPUs (AMD EPYC).", "r²SCAN+SOC single point with density of states (4 atoms, 1,944 k-points): 31 s on 16 vCPUs (AMD EPYC).", "Together these used 22 vCPU-minutes."]}}